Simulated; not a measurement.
{"formula": "Ca3TeO6", "space_group": "P2_1/c", "property": "point defect", "of": {"defect": "Li on Ca's site", "site": ["Ca", "2a", 0, 0, 0]}, "method": {"name": "r²SCAN supercell at one k-point, searched from several starting structures in PBEsol, corrected for its size, and set against HSE06's band edges", "program": "VASP 6.6.1, with our DFT code for the band edges and the permittivity, and pydefect 0.10.1 for the correction", "known_error": "Twenty-four acceptors' levels were 0.26 eV from measured ones on average, and mostly too deep, and localised holes were up to 0.8 eV too deep; formation energies were 0.5 eV off for Schottky and Frenkel pairs, nearly all in halides, and a like calculation of neutral oxygen vacancies was 0.8 eV off."}, "notes": ["The remaining notes are on the crystal's structure and ground state.", "The gap in r²SCAN is typically 20 to 30% too narrow, by our tests."], "caution": "Some of these results are doubtful; see the notes after them.", "values": {"host_band_gap_eV": 5.45, "stable_charges": [0, -1], "further_charges_may_be_stable": true, "transition_levels": [{"charges": "0/-1", "above_valence_band_eV": 1.24, "below_conduction_band_eV": 4.21, "kind": "hole localised at the defect"}], "formation_energy_with_fermi_level_at_valence_band_top_eV": {"+1": 1.72, "0": 1.48, "-1": 2.72}, "formation_energy_with_fermi_level_in_mid_gap_eV": -0.01, "growth_for_these_energies": {"favours_the_defect": "most", "chemical_potentials_from_elements_at_0_K_eV": {"Li": -3.03, "Ca": -6.04}, "in_equilibrium_with": ["O₂ gas at 1000 K and 1 bar", "solid Ca₅Te₃O₁₄ from the Materials Project", "solid Li₄TeO₅ from the Materials Project"]}, "unpaired_electrons": {"0": 1, "-1": 0}, "capture_of_a_carrier": {"charge_before": 0, "captures": "electron", "zero_phonon_line_eV": 4.21, "relaxation_energy_eV": 1.42, "mean_phonon_energy_meV": 54, "huang_rhys_factor": 26.4, "classical_barrier_to_nonradiative_capture_eV": 1.36, "emission_peak_if_radiative_eV": 2.79, "emission_width_at_300_K_eV": 0.74}}, "structure": {"cell": {"a": 5.566, "b": 5.812, "c": 9.742, "beta": 124.55}, "sites": [["Ca", "2a", 0, 0, 0], ["Ca", "4e", 0.2288, 0.0549, 0.745], ["Te", "2d", 0.5, 0, 0.5], ["O", "4e", 0.1689, 0.1784, 0.4505], ["O", "4e", 0.26, 0.7258, 0.43], ["O", "4e", 0.3885, 0.0542, 0.2752]], "relaxed_in": "r²SCAN", "starting_structure": "a calculated one from the Materials Project"}, "ground_state": {"method": "r²SCAN", "program": "our DFT code", "energy_above_hull_meV_per_atom": 0, "magnetic_order": "none"}, "notes_on_the_results": {"notes": ["Charges from +1 to −1 were calculated, in a supercell of 80 atoms whose images lie 11.1 Å apart. There, at one mean-value k-point, away from Γ, VASP relaxed ten defect structures with PBEsol, and then, with r²SCAN, the best at each charge that the defect held. A relaxation stops, often at its first step in the second functional, once it is predicted to gain under 4 meV more in the first or 8 meV in the second, and that gain is counted. One that runs out of steps may have up to 50 meV left. The size correction (after Kumagai and Oba) uses a static permittivity of 11.5 to 17.8 by axis. Of two sites it is on the one that is lowest at a charge of −1, by 0.16 eV in PBEsol. Its other charges were started only there, and on another site its levels may differ.", "Aligned by the mean electrostatic potential, HSE06's valence-band top lies 0.82 eV below r²SCAN's, and its conduction-band bottom 0.32 eV above r²SCAN's, whose gap is 4.31 eV with the supercell's settings. These values leave out spin–orbit coupling, which hardly changes the ground state's gap. Unless it is said below, a deep level stays put while those edges move, so its depth changes by that edge's shift.", "At the level (0/−1) the hole is localised on a pair of O that were 2.74 Å apart. Its energy is taken from the orbital that it empties, in the distorted cell with that orbital filled, since r²SCAN would spread it out, and moves with the valence-band top from r²SCAN to HSE06. It isn't known whether the defect can turn positive, since no starting structure put a second hole into the first one's distortion.", "At a charge of −1, it has 6 O at 2.19 to 2.33 Å, where Ca had 6 O at 2.26 to 2.32 Å. At a charge of 0 the defect has the localised hole. It is shared by two O, which close from 2.74 to 2.39 Å and hold 57% and 33% of its orbital.", "At a charge of +1 it or the atoms near it can rearrange, but the best such structure that was found misses being stable by 0.24 eV where it comes nearest: it has 6 O at 2.03 to 2.35 Å, where Ca had 6 O at 2.26 to 2.32 Å, and 2 O atoms have moved 0.6 to 0.8 Å off their sites, and two O have formed a bond of 1.54 Å.", "At a charge of 0 the defect can capture an electron from the conduction-band bottom, which frees 4.21 eV. The atoms then move, by 3.5 amu^½ Å in mass-weighted distance, and give 1.42 eV to phonons, so the emission peaks at 2.79 eV. Of that relaxation, 0.39 eV is the correction for the cell's size, mostly for the ions' polarisation beyond it. The motion and its forces are only those within the cell. By the forces that set off that motion, the phonons' mean energy is 54 meV, and so the Huang–Rhys factor is 26. That makes the band 0.65 eV wide at half its height in the cold, and 0.74 eV at 300 K. The two states' parabolas cross 1.4 eV up, which is the classical barrier to capture without light. Any error in HSE06's gap passes into these energies. Stiff modes rule the phonons' mean energy, so the Huang–Rhys factor is a lower bound. The electron is taken from its band's edge, though by this method it first traps itself in this crystal, by 1.00 eV, which would lower the zero-phonon line by as much. In our tests in GaN, this method's emission peaks were 0.15 to 0.9 eV too low.", "By this method a hole also traps itself in the perfect crystal, by 0.73 eV, so no more than the rest of its depth binds it to the defect.", "O₂ is taken as no richer than at 1000 K and 1 bar, and all else is at 0 K. With the Fermi level less than 2.73 eV below the conduction-band bottom its energy is below zero, so it would form until it had pushed the Fermi level back.", "Only the nearest neighbours are listed, so longer bonds may be left out. HSE06 often makes so wide a gap too narrow, by a few tenths of an eV or, in the widest, by over 2 eV, so levels may lie further from one edge or both than is given, and one just inside the true gap may be missed. The edges' error also passes into the formation energies of charged states, and of those with a shallow or localised carrier.", "Another form of this crystal is 2 meV per atom lower, so this one may be unstable to a distortion that this supercell can't hold."]}, "run_times": {"this_property": ["Our DFT code, r²SCAN single point (20 atoms, 36 k-points): 16 s on 4 vCPUs (AMD EPYC).", "Our DFT code, HSE06 single point with band energies (20 atoms, 24 k-points, bands at 5 k-points): 96 s on 16 vCPUs (AMD EPYC).", "Our DFT code, r²SCAN single point with band energies (20 atoms, 72 k-points, bands at 4 k-points): 18 s on 4 vCPUs (AMD EPYC).", "Our DFT code, r²SCAN DFPT Γ-point phonons, permittivity and Born charges with their ground state (20 atoms, 36 k-points, further k-points of its own for the field's response): 42 s on 16 vCPUs (AMD EPYC).", "pydefect, finite-size charge corrections, 17 runs: 2 to 3 s each on 4 vCPUs (AMD EPYC), summing to 44 s.", "Its runs, timed or not, include those on the perfect crystal, and any on an element, but not those behind its hull of competing phases."]}}